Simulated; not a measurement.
{"formula": "ScIrCuSi2", "space_group": "I-4m2", "property": "electric field gradients and quadrupole couplings", "method": {"name": "r²SCAN", "program": "dft", "known_error": "These runs use's own PAW data, which differ from the ground state's."}, "notes": ["The gradients are for atoms at rest. Vzz is the tensor's principal value of largest size. A coupling is the size of eQVzz/h, for the isotope's tabulated quadrupole moment Q (Stone, IAEA, INDC(NDS)-0833, 2021).", "Spin–orbit coupling is left out, which can move the gradients at and beside Ir. In our tests it moved some heavy elements' by next to nothing, and Bi's in Bi₂Se₃ by over half."], "caution": "Some of these results are doubtful; see the notes after them.", "structure": {"cell": {"a": 3.897, "c": 9.95}, "sites": [["Sc", "2a", 0, 0, 0], ["Ir", "2c", 0, 0.5, 0.25], ["Cu", "2d", 0, 0.5, 0.75], ["Si", "4e", 0, 0, 0.3848]], "relaxed_in": "r²SCAN", "starting_structure": "a calculated one from the Open Quantum Materials Database"}, "values": {"sites": {"Sc": {"Vzz_1e21_V_per_m2": -0.07, "asymmetry": 0.0, "isotope": "45Sc", "quadrupole_coupling_size_MHz": 0.348, "highest_NQR_line_MHz": 0.075}, "Ir": {"Vzz_1e21_V_per_m2": -10.4, "asymmetry": 0.0, "Vzz_axis": "along c", "isotope": "191Ir", "quadrupole_coupling_size_MHz": 206, "highest_NQR_line_MHz": 103}, "Cu": {"Vzz_1e21_V_per_m2": 3.38, "asymmetry": 0.0, "isotope": "63Cu", "quadrupole_coupling_size_MHz": 18.0, "highest_NQR_line_MHz": 8.99}, "Si": {"Vzz_1e21_V_per_m2": 1.53, "asymmetry": 0.75}}}, "ground_state": {"method": "r²SCAN", "program": "dft", "energy_above_hull_meV_per_atom": 64, "magnetic_order": "none"}, "notes_on_the_results": {"notes": ["By Löwdin's projections in the DFT code, Ir's d orbitals hold 8.24 electrons, and dxy + dx²−y² − (dxz + dyz)/2 − dz² is −0.01, with z along the axis of Vzz. These counts move charge from anions to cations, so they compare only between sites with like neighbours, and to about 0.03 electron. A positive imbalance makes Vzz more positive, but uneven p orbitals, which aren't counted, often outweigh it.", "The gradient at Ir is less sure than the known error says.", "At Sc, Cu and Si, a coarser mesh of k-points may change the gradient by up to a quarter, or by 0.04 × 10²¹ V/m² where it is small."]}, "run_times": {"this_property": ["r²SCAN single point with electric field gradients (5 atoms, 5,400 k-points): 60 s on 4 vCPUs (Intel Xeon).", "r²SCAN single point with electric field gradients on a coarser k-mesh as a check (5 atoms, 3,087 k-points): 21 s on 4 vCPUs (Intel Xeon).", "r²SCAN single point (5 atoms, 1,125 k-points): 14 s on 4 vCPUs (AMD EPYC).", "Together these used 6.3 vCPU-minutes."]}}